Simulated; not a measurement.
{"material": "amorphous SiO₂/largely crystalline HfO₂ with an oxide layer of 75% Ta and 25% B", "family": "dipole layers between amorphous silica and largely crystalline hafnia", "design": {"dopant": "Ta", "codopant": "B", "share": 25}, "added_cations_1e14_per_cm2": {"B": 1.81, "Ta": 5.44}, "method": "Learned potentials made this structure. NEP89 quenched the two films, and PET-MAD relaxed them, and then, with every mass set to 25 u, melted the middle of the stack at 5000 K, held it at 3200 K for 4.5 ps, cooled it to 1400 K in 9 ps and then to 100 K, and relaxed it. r²SCAN at 500 eV (PAW, Γ point, dipole correction) then relaxed it for up to 12 steps, towards 0.12 eV/Å. Atoms tagged 0 stayed where the potentials put them, and those tagged 2 moved as one body. The undoped stacks' and crystalline oxides' values were calculated beforehand in the DFT code, with the same PAW files. A threshold shift is the vacuum step of a blank, which is the same stack with a layer of HfO₂, less this stack's.", "check_against_measurements": "This method missed its check: for six elements, differences between mean shifts were 0.32 V off, where 0.25 was allowed and predicting no change gives 0.44. That supports a large change's direction, and not its size. The other quantities are unchecked.", "limits": "There is no silicon channel, gate metal or fixed charge, and the layer was put at the interface by hand. The potentials have no explicit long-range electrostatics. PET-MAD's energies favour large dipoles more than r²SCAN's do, so it probably exaggerates differences between layers. The slab's free faces can set its gap. The melt's height is fixed by an assumed volume for each oxide, which the added thickness mostly repeats.", "note": "This is one small glass. Its step scatters from glass to glass by 0.6 to 1.2 V, depending on the layer, so only the mean of many is a prediction. A state's shares are as the DFT code divides it among the atoms, and another division would give other shares.", "zero_of_the_shifts": "The blank only adds HfO₂ to HfO₂, which should shift nothing, yet its vacuum step lies 0.26 ± 0.05 V from that of the stack with no layer, for an unknown cause. So the zero of these shifts is unsure by about that much, and those from the blank were mostly more negative than the measured ones. This layer's mean shift is negative from the blank and positive from the stack with no layer, so the calculation doesn't show which way it moves a threshold.", "threshold_shift_of_all_cells_V": {"mean": -0.189, "standard_error": 0.071, "cells": 127, "mean_from_the_stack_with_no_layer": 0.075}, "r2SCAN": {"vacuum_step_hafnia_less_silica_eV": -2.747, "slab_gap_eV": 3.065, "highest_filled_state_shares": {"Si": 0.03, "O": 0.96, "Hf": 0.0, "Ta": 0.0, "B": 0.0}, "lowest_empty_state_shares": {"Si": 0.0, "O": 0.36, "Hf": 0.12, "Ta": 0.52, "B": 0.0}, "threshold_shift_V": 1.329, "largest_force_left_eV_per_angstrom": 0.157, "dopants": {"B": {"effective_coordination_number": 2.85, "oxygen_bond_angstrom": 1.375, "share_of_its_oxygens_on_Si": 0.4, "share_of_its_oxygens_on_Hf": 0.4}, "Ta": {"effective_coordination_number": 5.15, "oxygen_bond_angstrom": 1.951, "share_of_its_oxygens_on_Si": 0.57, "share_of_its_oxygens_on_Hf": 0.37}}, "Si_O_Si_bridges": 37, "oxygens_on_one_Si": 22, "O_O_bonds": 0}, "structure_from_the_learned_potentials": {"cell_angstrom": [10.5, 10.5, 30.0], "elements": "Si O O Si Si Si Si O O Si Si O Si O O O O O O Si O O Si O O O O Si O Si O Si O O O O O O Si O O O Si O Si O Si Si O Si O Si Si O O Si O O O O O O O Si O Si O O O O O O O O O Hf Hf Hf O O O Hf O Hf O Hf O Hf Hf Hf O O O Hf O O Hf Hf O O Hf Hf O O O Hf O O Hf O O Hf O O O O O Hf Hf O O Hf O O Hf O O Hf Hf O O O O O O O O O O O Hf O O O O O O O O O Ta B Ta B O O O O Ta O Ta O O Ta O Ta O O O O", "tags": "00011000001101010111011001100101111101110100111110001101111001001010101012121222221222212211211211212121112211121121212211221222211121121121112211111111111111111111111111", "positions_angstrom": [[0.76, 0.581, 6.188], [4.452, 4.374, 8.354], [8.65, 3.185, 7.077], [4.616, 2.491, 15.516], [9.556, 4.259, 10.896], [4.683, 7.5, 6.888], [5.706, 1.906, 6.281], [0.191, 9.733, 6.895], [2.17, 0.05, 5.536], [8.631, 1.666, 6.488], [5.954, 8.636, 10.297], [4.548, 7.856, 10.659], [9.533, 9.768, 8.038], [6.127, 8.172, 16.718], [4.379, 6.017, 6.275], [0.525, 3.854, 11.481], [1.183, 1.844, 7.114], [2.291, 5.957, 14.912], [6.444, 4.251, 12.916], [7.626, 3.079, 12.87], [5.341, 3.475, 6.016], [3.646, 1.241, 9.872], [6.311, 5.738, 13.596], [3.704, 10.429, 7.791], [3.813, 7.754, 8.244], [6.221, 9.553, 14.456], [10.041, 8.089, 11.25], [9.352, 4.511, 7.681], [2.787, 3.875, 6.377], [9.889, 9.1, 15.07], [4.206, 8.718, 5.897], [5.371, 9.439, 15.824], [10.383, 9.89, 9.507], [2.404, 2.168, 12.193], [10.195, 6.358, 13.887], [6.461, 9.39, 11.662], [7.197, 1.58, 5.738], [5.688, 9.949, 9.338], [3.261, 4.364, 9.458], [7.223, 6.861, 12.872], [8.646, 0.603, 7.731], [3.907, 3.67, 10.735], [1.56, 3.396, 7.325], [2.054, 3.38, 8.87], [3.27, 7.457, 9.733], [9.122, 2.217, 16.593], [0.703, 9.116, 10.756], [3.501, 5.188, 14.109], [1.958, 8.334, 10.062], [7.62, 7.162, 8.036], [9.89, 1.242, 5.495], [4.726, 0.668, 8.821], [3.745, 2.137, 11.221], [4.733, 6.142, 13.671], [8.622, 8.436, 8.033], [1.608, 3.535, 12.623], [6.942, 7.463, 9.581], [3.961, 9.961, 12.863], [9.073, 8.076, 16.113], [9.582, 4.357, 9.277], [0.354, 4.46, 7.046], [0.983, 8.816, 14.901], [4.675, 0.869, 5.561], [4.265, 4.461, 6.73], [8.478, 3.198, 11.487], [3.661, 10.243, 6.166], [2.825, 5.884, 9.809], [8.454, 5.859, 7.452], [7.221, 0.035, 19.155], [5.608, 1.663, 7.898], [5.11, 1.624, 11.825], [6.298, 7.531, 7.149], [1.983, 0.925, 14.728], [6.545, 1.524, 24.503], [7.569, 8.467, 20.619], [5.107, 1.523, 22.977], [5.804, 1.312, 18.425], [10.363, 5.019, 22.973], [6.22, 10.272, 22.69], [8.99, 5.018, 24.441], [3.694, 6.779, 22.497], [10.357, 1.523, 22.974], [7.146, 5.066, 17.532], [5.105, 8.525, 22.983], [3.692, 10.276, 22.494], [7.693, 10.272, 24.075], [8.952, 3.263, 22.49], [3.56, 6.748, 20.357], [7.695, 6.771, 24.075], [7.696, 3.268, 24.073], [3.773, 9.283, 15.387], [2.0, 3.165, 18.891], [3.734, 8.528, 24.455], [1.025, 5.082, 18.959], [5.167, 6.657, 19.035], [8.946, 6.773, 22.49], [3.449, 10.283, 20.414], [8.772, 10.151, 20.36], [1.293, 8.524, 24.502], [10.104, 5.009, 20.819], [2.443, 6.773, 24.079], [6.042, 4.738, 19.189], [6.228, 3.272, 22.682], [7.665, 5.092, 20.402], [10.259, 6.793, 18.926], [3.419, 3.18, 20.38], [0.979, 3.271, 22.682], [6.551, 5.019, 24.503], [7.864, 3.686, 16.078], [2.164, 1.46, 20.695], [4.867, 8.514, 20.824], [2.444, 3.271, 24.076], [2.242, 6.887, 18.762], [2.06, 10.266, 18.822], [0.972, 6.773, 22.689], [7.307, 2.801, 19.406], [0.97, 10.274, 22.688], [8.813, 6.824, 20.316], [2.44, 10.274, 24.079], [8.986, 8.523, 24.445], [7.751, 7.313, 18.486], [6.112, 8.554, 19.131], [3.736, 1.524, 24.451], [3.701, 3.27, 22.494], [1.006, 8.505, 19.233], [6.22, 6.774, 22.691], [1.299, 5.02, 24.502], [10.357, 8.524, 22.975], [5.112, 5.02, 22.978], [1.06, 4.859, 16.961], [4.771, 3.208, 18.823], [10.12, 8.519, 20.833], [8.942, 10.274, 22.488], [2.391, 5.039, 20.505], [4.778, 1.472, 20.744], [6.546, 8.522, 24.505], [2.332, 8.5, 20.712], [4.727, 10.108, 18.883], [1.293, 1.526, 24.503], [9.766, 1.587, 20.722], [0.894, 1.469, 19.097], [10.0, 3.392, 18.91], [3.739, 5.022, 24.447], [8.986, 1.518, 24.448], [5.979, 2.777, 16.463], [4.935, 1.436, 14.398], [4.106, 3.958, 14.986], [9.124, 8.859, 13.679], [3.273, 1.981, 16.438], [9.187, 5.394, 16.147], [2.442, 9.787, 13.909], [2.097, 1.466, 15.986], [9.102, 7.213, 12.62], [10.022, 1.259, 16.289], [9.146, 5.685, 11.47], [7.298, 1.506, 13.053], [4.851, 4.92, 20.876], [10.099, 10.189, 18.892], [0.553, 5.19, 15.204], [0.902, 1.488, 16.782], [7.741, 6.813, 16.616], [9.707, 0.115, 15.66], [6.833, 5.737, 15.165], [8.848, 3.422, 20.347], [8.432, 3.505, 14.224], [5.838, 0.229, 12.969], [5.709, 0.236, 16.757], [1.332, 9.73, 12.189], [2.731, 4.688, 12.776], [0.872, 3.632, 14.143]]}, "structure_after_r2SCAN": {"cell_angstrom": [10.5, 10.5, 30.0], "elements": "Si O O Si Si Si Si O O Si Si O Si O O O O O O Si O O Si O O O O Si O Si O Si O O O O O O Si O O O Si O Si O Si Si O Si O Si Si O O Si O O O O O O O Si O Si O O O O O O O O O Hf Hf Hf O O O Hf O Hf O Hf O Hf Hf Hf O O O Hf O O Hf Hf O O Hf Hf O O O Hf O O Hf O O Hf O O O O O Hf Hf O O Hf O O Hf O O Hf Hf O O O O O O O O O O O Hf O O O O O O O O O Ta B Ta B O O O O Ta O Ta O O Ta O Ta O O O O", "tags": "00011000001101010111011001100101111101110100111110001101111001001010101012121222221222212211211211212121112211121121212211221222211121121121112211111111111111111111111111", "positions_angstrom": [[0.76, 0.581, 6.188], [4.452, 4.374, 8.354], [8.65, 3.185, 7.077], [4.412, 2.34, 15.263], [9.459, 3.992, 10.832], [4.683, 7.5, 6.888], [5.706, 1.906, 6.281], [0.191, 9.733, 6.895], [2.17, 0.05, 5.536], [8.631, 1.666, 6.488], [5.937, 8.591, 10.268], [4.544, 7.802, 10.64], [9.533, 9.768, 8.038], [5.97, 8.005, 16.684], [4.379, 6.017, 6.275], [0.365, 3.388, 11.367], [1.183, 1.844, 7.114], [2.172, 5.764, 14.79], [6.31, 4.063, 12.802], [7.523, 2.926, 12.737], [5.341, 3.475, 6.016], [3.621, 1.258, 9.823], [6.168, 5.577, 13.405], [3.704, 10.429, 7.791], [3.813, 7.754, 8.244], [6.133, 9.376, 14.419], [9.999, 7.863, 11.103], [9.352, 4.511, 7.681], [2.787, 3.875, 6.377], [9.808, 8.854, 14.925], [4.206, 8.718, 5.897], [5.243, 9.249, 15.763], [10.346, 9.837, 9.516], [2.471, 2.071, 12.17], [10.092, 6.218, 13.806], [6.477, 9.293, 11.643], [7.197, 1.58, 5.738], [5.663, 9.929, 9.351], [3.275, 4.335, 9.461], [7.105, 6.671, 12.673], [8.646, 0.603, 7.731], [3.949, 3.645, 10.743], [1.56, 3.396, 7.325], [2.054, 3.38, 8.87], [3.266, 7.413, 9.712], [8.987, 1.986, 16.312], [0.639, 8.969, 10.695], [3.31, 5.044, 13.846], [1.932, 8.261, 10.017], [7.62, 7.162, 8.036], [9.89, 1.242, 5.495], [4.726, 0.668, 8.821], [3.788, 2.099, 11.185], [4.58, 5.962, 13.442], [8.622, 8.436, 8.033], [1.5, 3.334, 12.487], [6.953, 7.436, 9.58], [3.894, 9.749, 12.75], [8.973, 7.848, 15.976], [9.582, 4.357, 9.277], [0.354, 4.46, 7.046], [0.904, 8.588, 14.823], [4.675, 0.869, 5.561], [4.265, 4.461, 6.73], [8.273, 2.978, 11.291], [3.661, 10.243, 6.166], [2.83, 5.847, 9.817], [8.454, 5.859, 7.452], [7.037, -0.476, 19.028], [5.608, 1.663, 7.898], [5.137, 1.495, 11.749], [6.298, 7.531, 7.149], [1.848, 0.711, 14.553], [6.359, 1.0, 24.269], [7.399, 7.949, 20.461], [4.92, 0.999, 22.744], [5.61, 0.846, 18.46], [10.176, 4.494, 22.739], [6.033, 9.748, 22.457], [8.803, 4.493, 24.208], [3.507, 6.254, 22.264], [10.171, 0.998, 22.74], [7.06, 4.72, 17.337], [4.918, 8.0, 22.749], [3.505, 9.752, 22.261], [7.506, 9.747, 23.841], [8.765, 2.739, 22.256], [3.404, 6.244, 20.109], [7.509, 6.246, 23.842], [7.509, 2.744, 23.839], [3.659, 9.06, 15.307], [1.822, 2.678, 18.69], [3.547, 8.004, 24.221], [0.855, 4.582, 18.735], [5.015, 6.162, 18.801], [8.759, 6.249, 22.257], [3.242, 9.745, 20.18], [8.615, 9.619, 20.141], [1.107, 7.999, 24.268], [9.929, 4.488, 20.605], [2.256, 6.249, 23.846], [5.892, 4.267, 18.905], [6.042, 2.747, 22.448], [7.499, 4.597, 20.146], [10.094, 6.274, 18.709], [3.244, 2.712, 20.142], [0.792, 2.746, 22.448], [6.364, 4.495, 24.269], [7.708, 3.422, 15.811], [2.008, 0.954, 20.458], [4.67, 7.993, 20.613], [2.258, 2.746, 23.843], [2.089, 6.375, 18.53], [1.88, 9.766, 18.584], [0.785, 6.248, 22.455], [7.12, 2.309, 19.21], [0.783, 9.75, 22.455], [8.634, 6.331, 20.09], [2.254, 9.75, 23.845], [8.799, 7.999, 24.212], [7.644, 6.941, 18.297], [5.952, 8.073, 18.918], [3.549, 0.999, 24.218], [3.514, 2.745, 22.26], [0.834, 7.99, 18.971], [6.034, 6.25, 22.458], [1.112, 4.496, 24.269], [10.17, 7.999, 22.741], [4.925, 4.496, 22.745], [0.891, 4.462, 16.751], [4.597, 2.738, 18.583], [9.963, 7.999, 20.594], [8.755, 9.749, 22.255], [2.223, 4.547, 20.294], [4.626, 0.959, 20.499], [6.359, 7.998, 24.272], [2.141, 7.984, 20.466], [4.536, 9.582, 18.679], [1.106, 1.002, 24.27], [9.605, 1.077, 20.501], [0.721, 0.967, 18.875], [9.819, 2.888, 18.685], [3.552, 4.498, 24.214], [8.799, 0.993, 24.214], [5.813, 2.754, 16.024], [4.704, 1.165, 14.263], [3.847, 3.712, 14.581], [9.047, 8.647, 13.53], [3.086, 1.874, 16.225], [9.063, 5.181, 15.983], [2.38, 9.571, 13.803], [1.948, 1.283, 15.79], [9.005, 7.024, 12.465], [9.889, 1.018, 16.065], [9.15, 5.38, 11.546], [7.212, 1.384, 13.132], [4.695, 4.409, 20.63], [9.925, 9.688, 18.662], [0.45, 4.964, 15.01], [0.754, 1.21, 16.601], [7.692, 6.514, 16.414], [9.561, -0.138, 15.484], [6.671, 5.624, 14.988], [8.684, 2.923, 20.126], [8.426, 3.482, 13.985], [5.763, 0.074, 12.938], [5.518, 0.109, 16.657], [1.226, 9.538, 12.154], [2.414, 4.677, 12.535], [0.795, 3.395, 14.006]]}, "run_times": ["melt and quench of 2 cells with the learned potential PET-MAD, 64 runs (170 atoms): 2,229 to 7,857 s each on 4 vCPUs (AMD EPYC, Intel Xeon).", "r²SCAN relaxation, 128 runs (170 atoms): 117 to 1,176 s each on 16 vCPUs (AMD EPYC, Intel Xeon).", "HSE06 single point, 4 runs (170 atoms): 427 to 1,407 s each on 16 vCPUs (AMD EPYC, Intel Xeon)."]}